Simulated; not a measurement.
{"formula": "La2PdCu3Zn4", "space_group": "P-4m2", "property": "Bader charges", "method": {"name": "r²SCAN, with Bader's analysis of the density", "program": "our DFT code", "known_error": "In our tests on over 100 crystals, our DFT code's and VASP's mean charges of an element differed by 0.01 e in the median, and by about 0.3 e at most, in perchlorates, where our DFT code's match a calculation with all the electrons."}, "notes": ["Sites are numbered by element in the order of the structure's list, and are given only where an element's atoms differ by 0.05 e or more.", "A Bader charge is not an oxidation state: in a salt it's usually smaller, and in an alloy it also counts how the atoms share the space.", "Our own script averages the atoms' charges, and gives any maximum of the density on a bond between two like atoms of a non-metal or metalloid to those atoms.", "Electrons between the atoms, as in an electride, count as an atom's unless the density has a maximum there."], "structure": {"cell": {"a": 4.384, "c": 9.595}, "sites": [["La", "2g", 0, 0.5, 0.2465], ["Pd", "1a", 0, 0, 0], ["Cu", "1b", 0.5, 0.5, 0], ["Cu", "2g", 0, 0.5, 0.6192], ["Zn", "1c", 0.5, 0.5, 0.5], ["Zn", "1d", 0, 0, 0.5], ["Zn", "2g", 0, 0.5, 0.872]], "relaxed_in": "r²SCAN", "starting_structure": "a calculated one from the Alexandria database"}, "values": {"mean_charges_e": {"La": 1.53, "Pd": -0.86, "Cu": -0.53, "Zn": -0.15}, "charges_of_unlike_sites_e": {"Cu1": -0.4, "Cu2": -0.59, "Zn1": -0.19, "Zn2": -0.2, "Zn3": -0.11}, "mean_basin_volumes_Å3": {"La": 22.4, "Pd": 21.1, "Cu": 17.5, "Zn": 16.5}}, "ground_state": {"method": "r²SCAN", "program": "our DFT code", "energy_above_hull_meV_per_atom": 67, "magnetic_order": "none"}, "run_times": {"this_property": ["Our DFT code, r²SCAN single point with Bader charges (10 atoms, 486 k-points): 59 s on 4 vCPUs (Intel Xeon)."]}}